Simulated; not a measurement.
{"formula": "Hf6Ni16Si7", "space_group": "Fm-3m", "property": "Bader charges", "method": {"name": "r²SCAN, with Bader's analysis of the density", "program": "our DFT code", "known_error": "In our tests on over 100 crystals, our DFT code's and VASP's mean charges of an element differed by 0.01 e in the median, and by about 0.3 e at most, in perchlorates, where our DFT code's match a calculation with all the electrons."}, "notes": ["Sites are numbered by element in the order of the structure's list, and are given only where an element's atoms differ by 0.05 e or more.", "A Bader charge is not an oxidation state: in a salt it's usually smaller, and in an alloy it also counts how the atoms share the space.", "Our own script averages the atoms' charges, and gives any maximum of the density on a bond between two like atoms of a non-metal or metalloid to those atoms.", "Electrons between the atoms, as in an electride, count as an atom's unless the density has a maximum there.", "The values leave out spin–orbit coupling."], "values": {"mean_charges_e": {"Hf": 1.58, "Ni": -0.63, "Si": 0.07}, "charges_of_unlike_sites_e": {"Ni1": -0.44, "Ni2": -0.81, "Si1": 0.38, "Si2": 0.02}, "mean_basin_volumes_Å3": {"Hf": 13.6, "Ni": 12.4, "Si": 12.0}}, "structure": {"cell": {"a": 11.322}, "sites": [["Hf", "24e", 0.294, 0, 0], ["Ni", "32f", 0.1182, 0.1182, 0.1182], ["Ni", "32f", 0.3313, 0.3313, 0.3313], ["Si", "4a", 0, 0, 0], ["Si", "24d", 0, 0.25, 0.25]], "relaxed_in": "r²SCAN", "starting_structure": "a calculated one from the Materials Project"}, "ground_state": {"method": "r²SCAN", "program": "our DFT code", "energy_above_hull_meV_per_atom": 0, "magnetic_order": "none"}, "run_times": {"this_property": ["Our DFT code, r²SCAN single point with Bader charges (29 atoms, 6×6×6 k-mesh): 1.8 min on 4 vCPUs (AMD EPYC)."]}}